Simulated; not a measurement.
{"formula": "Hg3Se2Br2", "space_group": "C2/m", "property": "relaxed structure and ground state", "method": {"name": "rVV10", "program": "VASP 6.6.1", "in_general": "The crystal is relaxed with density functional theory in VASP, a plane-wave PAW code, using rVV10, a nonlocal van der Waals functional, with spin. DFT starts from a learned potential's guess (PET-MAD or PET-OMat) where that lies near the starting structure, and from the starting structure too where the guess goes far. A few collinear magnetic orders are tried wherever a moment survives, and the relaxation keeps the starting symmetry unless such an order lowers it. All this is at 0 K, for perfectly ordered crystals, without zero-point energy, spin–orbit coupling or a Hubbard U. VASP gives the energies, forces and stresses, and our own optimiser moves the atoms and the cell, with the stress corrected for the finite cutoff."}, "values": {"volume_Å3_per_atom": 30.2, "density_g_per_cm3": 7.22, "formation_energy_eV_per_atom": -0.304, "band_gap_eV": 0.96, "least_direct_gap_eV": 1.04, "magnetic_order": "none"}, "structure": {"cell": {"a": 17.756, "b": 9.429, "c": 10.101, "beta": 90.61}, "sites": [["Hg", "4e", 0.25, 0.25, 0], ["Hg", "4g", 0, 0.2355, 0], ["Hg", "4i", 0.2237, 0, 0.2886], ["Hg", "4i", 0.4678, 0, 0.7269], ["Hg", "8j", 0.1227, 0.2241, 0.6993], ["Se", "8j", 0.0219, 0.2288, 0.2541], ["Se", "8j", 0.2324, 0.2718, 0.2548], ["Br", "4i", 0.1109, 0, 0.5001], ["Br", "4i", 0.1277, 0, 0.9767], ["Br", "4i", 0.3729, 0, 0.4743], ["Br", "4i", 0.3768, 0, 0.024]], "relaxed_in": "rVV10", "starting_structure": "a measured one from the Crystallography Open Database", "before_relaxation": {"space_group": "C2/m", "cell": {"a": 17.529, "b": 9.408, "c": 9.775, "beta": 90.49}, "sites": [["Hg", "4e", 0.25, 0.25, 0], ["Hg", "4g", 0, 0.2354, 0], ["Hg", "4i", 0.227, 0, 0.2855], ["Hg", "4i", 0.4751, 0, 0.7295], ["Hg", "8j", 0.124, 0.2236, 0.7012], ["Se", "8j", 0.0182, 0.2355, 0.2549], ["Se", "8j", 0.2347, 0.264, 0.254], ["Br", "4i", 0.1176, 0, 0.51], ["Br", "4i", 0.1259, 0, 0.9776], ["Br", "4i", 0.3757, 0, 0.4783], ["Br", "4i", 0.3769, 0, 0.025]]}}, "measured": ["Measured at an unlisted temperature: a = 17.529 Å, b = 9.408 Å, c = 9.775 Å and β = 90.49° (Journal of Alloys and Compounds 365, 121, 2004; COD 1532891). The relaxed volume is 4.9% larger. In the measured cell, the relaxed fractional coordinates put every atom within 0.16 Å of its measured place."], "notes_on_the_results": {"notes": ["Relaxed Hg₃Se₂Br₂: space group C2/m, 28 atoms in the primitive cell, 30.20 Å³ per atom, 7.22 g/cm³", "Neighbours: Hg1 and Hg2 have 2 Se at 2.59 to 2.60 Å (177 to 180° apart) and 4 Br at 3.18 to 3.33 Å. Hg3 and Hg5 have 2 Se at 2.59 to 2.62 Å (159 to 163° apart), 4 Br at 2.92 to 3.83 Å and 4 Hg at 3.76 to 3.80 Å. Hg4 has 2 Se at 2.57 Å (168° apart) and 4 Br (1 at 3.04 and 3 at 3.42 to 3.71 Å). Se1 and Se2 have 3 Hg at 2.57 to 2.62 Å. Br1 has 3 Hg (2 at 2.92 and 1 at 2.94 Å). Br2 has 7 Hg at 3.18 to 3.57 Å. Br3 has 5 Hg at 3.04 to 3.50 Å. Br4 has 9 Hg at 3.27 to 3.83 Å.", "Formation energy: −0.304 eV per atom, from bcc Hg (space group Im-3m; rVV10 puts this form 18 meV per atom lower than α-Hg), trigonal Se (space group P3_121) and solid Br₂ (space group Cmce).", "Magnetism: no moments survive from a start with parallel spins.", "Band gap (rVV10): 0.96 eV, indirect, from the zone-boundary point k = (1, 0, 0) to Γ. The least direct gap is 1.04 eV, at Γ. Here k is in the reciprocal axes of the conventional cell."]}, "run_times": {"this_calculation": ["VASP, rVV10 single point (28 atoms, 6 k-points, spin-polarised, light settings): 3.0 min on 32 vCPUs (AMD EPYC).", "The learned potential PET-OMat, finite-difference Hessian to precondition DFT's relaxation, 2 runs (28 atoms): 11 to 14 s each on 4 vCPUs (AMD EPYC).", "VASP, rVV10 relaxation, 2 runs (28 atoms): 19 min (6 k-points, 8 steps) and 21 min (36 k-points, 4 steps) on 32 vCPUs.", "VASP, rVV10 single point with band energies (28 atoms, 36 k-points, bands at 75 k-points): 20 min on 32 vCPUs (Intel Xeon).", "Together these used 34 vCPU-hours."]}}